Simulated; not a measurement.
{"material": "amorphous SiO₂/largely crystalline HfO₂ with an oxide layer of 75% Zr and 25% P", "family": "dipole layers between amorphous silica and largely crystalline hafnia", "design": {"dopant": "P", "codopant": "Zr", "share": 75}, "added_cations_1e14_per_cm2": {"P": 1.81, "Zr": 5.44}, "method": "Learned potentials made this structure. NEP89 quenched the two films, and PET-MAD relaxed them, and then, with every mass set to 25 u, melted the middle of the stack at 5000 K, held it at 3200 K for 4.5 ps, cooled it to 1400 K in 9 ps and then to 100 K, and relaxed it. r²SCAN at 500 eV (PAW, Γ point, dipole correction) then relaxed it for up to 12 steps, towards 0.12 eV/Å. Atoms tagged 0 stayed where the potentials put them, and those tagged 2 moved as one body. The undoped stacks' and crystalline oxides' values were calculated beforehand in the DFT code, with the same PAW files. A threshold shift is the vacuum step of a blank, which is the same stack with a layer of HfO₂, less this stack's. In trials with P alone, no chain of bonds joined the silica to the hafnia in 3 of 16 cells. The shift of such a cell is that of two separate faces with the oxide between them, and not of a bonded gate stack.", "check_against_measurements": "This method missed its check: for six elements, differences between mean shifts were 0.32 V off, where 0.25 was allowed and predicting no change gives 0.44. That supports a large change's direction, and not its size. The other quantities are unchecked. No measured shift was compared for P. No measured shift was compared for Zr.", "limits": "There is no silicon channel, gate metal or fixed charge, and the layer was put at the interface by hand. The potentials have no explicit long-range electrostatics. PET-MAD's energies favour large dipoles more than r²SCAN's do, so it probably exaggerates differences between layers. The slab's free faces can set its gap. The melt's height is fixed by an assumed volume for each oxide, which the added thickness mostly repeats.", "note": "This is one small glass. Its step scatters from glass to glass by 0.6 to 1.2 V, depending on the layer, so only the mean of many is a prediction. A state's shares are as the DFT code divides it among the atoms, and another division would give other shares.", "zero_of_the_shifts": "The blank only adds HfO₂ to HfO₂, which should shift nothing, yet its vacuum step lies 0.26 ± 0.05 V from that of the stack with no layer, for an unknown cause. So the zero of these shifts is unsure by about that much, and those from the blank were mostly more negative than the measured ones. This layer's mean shift is negative from the blank and positive from the stack with no layer, so the calculation doesn't show which way it moves a threshold.", "threshold_shift_of_all_cells_V": {"mean": -0.114, "standard_error": 0.075, "cells": 125, "mean_from_the_stack_with_no_layer": 0.138}, "r2SCAN": {"vacuum_step_hafnia_less_silica_eV": -0.847, "slab_gap_eV": 3.953, "highest_filled_state_shares": {"O": 0.96, "Si": 0.0, "Hf": 0.04, "Zr": 0.0, "P": 0.0}, "lowest_empty_state_shares": {"O": 0.36, "Si": 0.0, "Hf": 0.06, "Zr": 0.58, "P": 0.0}, "threshold_shift_V": -0.654, "largest_force_left_eV_per_angstrom": 0.121, "dopants": {"P": {"effective_coordination_number": 3.98, "oxygen_bond_angstrom": 1.543, "share_of_its_oxygens_on_Si": 0.0, "share_of_its_oxygens_on_Hf": 0.38}, "Zr": {"effective_coordination_number": 4.59, "oxygen_bond_angstrom": 2.036, "share_of_its_oxygens_on_Si": 0.17, "share_of_its_oxygens_on_Hf": 0.46}}, "Si_O_Si_bridges": 46, "oxygens_on_one_Si": 4, "O_O_bonds": 0}, "structure_from_the_learned_potentials": {"cell_angstrom": [10.5, 10.5, 30.0], "elements": "O Si O O O O Si O O O Si O O O Si O O Si O Si O Si O O O Si O Si Si O Si Si O O O O Si O O O O O Si O O O O O Si Si Si Si O O O O O O O O Si O O Si Si Si O O Si O Si O O Hf O Hf Hf Hf Hf O Hf O Hf Hf O O Hf O Hf O Hf O Hf O O Hf O O O Hf O Hf O O O O O O O O O O Hf O O O O O O O O O O O Hf Hf Hf O Hf O O Hf O O O O Hf O Hf O Hf O O O Zr Zr O P O P O O O O O O O Zr O O Zr O O O O O O Zr Zr", "tags": "0101000010011010010001010111010000100011110111101101010110111110100100111122112212211212121122221111122122211221212221111222122111121211122221211111111111111111111111111", "positions_angstrom": [[2.121, 7.28, 5.421], [6.583, 8.972, 10.053], [10.264, 1.556, 8.156], [6.257, 9.524, 14.989], [2.691, 8.242, 7.91], [8.355, 8.876, 6.975], [4.831, 10.38, 6.304], [0.05, 10.174, 6.195], [5.51, 3.86, 10.874], [6.27, 8.581, 8.543], [0.687, 0.964, 6.932], [1.601, 7.455, 12.765], [3.498, 2.755, 12.119], [10.127, 7.461, 5.792], [0.564, 7.527, 11.561], [0.096, 8.623, 8.208], [5.405, 4.219, 6.571], [4.57, 4.966, 10.133], [1.073, 3.748, 7.761], [0.381, 2.865, 8.915], [3.674, 9.359, 5.726], [8.674, 3.608, 10.645], [3.021, 3.514, 5.898], [8.079, 8.562, 10.516], [0.8, 4.905, 5.437], [6.402, 5.196, 13.905], [7.909, 5.041, 10.936], [5.124, 2.986, 12.187], [0.868, 6.426, 6.005], [5.633, 3.817, 13.48], [1.425, 3.586, 6.185], [3.498, 0.993, 8.527], [4.831, 1.484, 5.83], [4.603, 10.494, 7.897], [6.445, 0.08, 10.169], [6.742, 6.724, 6.814], [9.913, 8.779, 6.745], [4.023, 2.496, 8.129], [3.357, 1.206, 10.108], [9.539, 3.729, 12.06], [8.287, 8.326, 13.207], [1.161, 2.277, 15.441], [6.857, 8.356, 7.057], [4.203, 6.163, 11.171], [2.608, 7.469, 15.172], [7.819, 2.268, 10.518], [3.187, 4.129, 9.927], [1.055, 6.288, 7.623], [4.866, 7.297, 12.13], [8.906, 5.243, 12.252], [1.317, 7.613, 8.513], [8.747, 9.14, 11.882], [0.813, 2.128, 5.782], [10.336, 8.983, 11.635], [2.126, 0.716, 7.675], [3.944, 8.282, 12.993], [2.009, 9.772, 14.127], [6.137, 9.443, 6.061], [9.605, 3.743, 9.359], [1.287, 7.318, 10.112], [2.539, 8.277, 13.795], [1.237, 2.56, 10.263], [0.52, 3.865, 17.316], [5.452, 5.758, 7.184], [7.125, 1.033, 11.273], [3.242, 7.932, 6.393], [4.287, 6.706, 6.577], [5.62, 8.273, 11.114], [4.372, 2.923, 6.586], [5.309, 5.519, 8.791], [2.813, 2.693, 10.626], [9.966, 6.394, 11.938], [4.374, 7.706, 20.466], [7.894, 3.882, 19.419], [2.598, 3.427, 22.558], [4.348, 4.842, 23.044], [4.275, 3.88, 19.281], [9.599, 1.286, 20.582], [4.348, 10.089, 23.057], [6.102, 5.954, 22.764], [6.126, 6.68, 20.605], [9.597, 3.424, 22.562], [0.848, 4.839, 23.044], [2.613, 6.62, 20.392], [0.559, 6.72, 16.927], [2.598, 0.702, 22.761], [9.625, 6.704, 20.501], [4.347, 8.715, 24.529], [0.811, 9.252, 19.05], [7.844, 3.466, 24.517], [4.309, 9.263, 19.088], [0.867, 2.331, 20.806], [9.599, 2.173, 24.146], [2.597, 8.676, 22.574], [4.344, 3.47, 24.515], [0.849, 10.087, 23.057], [2.276, 4.59, 15.73], [7.864, 5.207, 20.955], [0.839, 10.362, 20.885], [0.868, 3.811, 19.38], [6.092, 5.304, 19.086], [7.85, 4.839, 23.047], [0.847, 6.274, 24.575], [6.339, 7.835, 18.745], [4.348, 1.03, 24.574], [6.095, 3.429, 22.56], [6.095, 8.677, 22.574], [0.908, 7.682, 20.539], [4.406, 2.365, 20.658], [0.848, 1.029, 24.576], [0.851, 3.468, 24.515], [7.852, 7.712, 20.717], [2.598, 7.42, 24.153], [4.332, 10.37, 20.959], [7.853, 6.273, 24.578], [9.598, 0.696, 22.766], [6.1, 0.702, 22.764], [0.853, 5.189, 20.892], [8.251, 0.185, 12.083], [4.552, 6.837, 16.919], [2.67, 10.45, 19.06], [9.599, 5.952, 22.76], [9.596, 8.673, 22.573], [4.348, 6.275, 24.573], [6.09, 1.257, 20.598], [7.846, 10.087, 23.059], [6.098, 2.177, 24.145], [9.523, 5.359, 18.943], [2.615, 1.264, 20.566], [7.881, 10.372, 20.967], [6.245, 5.05, 15.502], [2.599, 2.178, 24.143], [2.602, 7.903, 18.624], [2.597, 5.954, 22.759], [7.784, 2.344, 20.781], [2.591, 5.278, 18.856], [7.897, 9.256, 19.226], [7.848, 1.028, 24.579], [9.6, 7.42, 24.153], [0.848, 8.715, 24.529], [6.1, 7.422, 24.155], [4.293, 5.197, 20.909], [7.843, 8.714, 24.531], [4.528, 3.956, 17.248], [0.87, 0.185, 15.451], [6.304, 6.325, 17.281], [9.552, 10.096, 15.044], [6.058, 10.179, 16.38], [7.407, 9.722, 17.061], [1.01, 3.749, 15.826], [8.005, 5.31, 13.599], [8.111, 7.014, 16.279], [5.949, 1.601, 12.234], [6.191, 2.719, 18.792], [9.553, 8.052, 18.905], [6.084, 10.411, 19.164], [4.787, 9.706, 17.054], [6.14, 3.178, 16.689], [10.3, 4.456, 15.158], [7.763, 4.288, 17.323], [9.567, 5.56, 16.81], [1.01, 9.807, 17.106], [6.06, 1.214, 16.195], [9.554, 0.054, 19.006], [2.575, 2.741, 19.055], [9.582, 2.805, 19.168], [5.765, 6.503, 13.229], [2.569, 6.442, 16.82], [8.16, 8.76, 15.116]]}, "structure_after_r2SCAN": {"cell_angstrom": [10.5, 10.5, 30.0], "elements": "O Si O O O O Si O O O Si O O O Si O O Si O Si O Si O O O Si O Si Si O Si Si O O O O Si O O O O O Si O O O O O Si Si Si Si O O O O O O O O Si O O Si Si Si O O Si O Si O O Hf O Hf Hf Hf Hf O Hf O Hf Hf O O Hf O Hf O Hf O Hf O O Hf O O O Hf O Hf O O O O O O O O O O Hf O O O O O O O O O O O Hf Hf Hf O Hf O O Hf O O O O Hf O Hf O Hf O O O Zr Zr O P O P O O O O O O O Zr O O Zr O O O O O O Zr Zr", "tags": "0101000010011010010001010111010000100011110111101101010110111110100100111122112212211212121122221111122122211221212221111222122111121211122221211111111111111111111111111", "positions_angstrom": [[2.121, 7.28, 5.421], [6.578, 9.101, 10.021], [10.264, 1.556, 8.156], [6.386, 10.09, 14.856], [2.691, 8.242, 7.91], [8.355, 8.876, 6.975], [4.831, 10.38, 6.304], [0.05, 10.174, 6.195], [5.465, 4.277, 11.132], [6.27, 8.581, 8.543], [0.687, 0.964, 6.932], [1.381, 7.709, 12.833], [3.5, 2.832, 12.13], [10.127, 7.461, 5.792], [0.491, 7.735, 11.502], [0.096, 8.623, 8.208], [5.405, 4.219, 6.571], [4.499, 5.131, 10.136], [1.073, 3.748, 7.761], [0.381, 2.865, 8.915], [3.674, 9.359, 5.726], [8.49, 3.825, 10.395], [3.021, 3.514, 5.898], [8.126, 8.861, 10.396], [0.8, 4.905, 5.437], [6.165, 5.541, 13.781], [7.879, 5.358, 10.444], [5.093, 3.212, 12.3], [0.868, 6.426, 6.005], [5.531, 4.008, 13.66], [1.425, 3.586, 6.185], [3.498, 0.993, 8.527], [4.831, 1.484, 5.83], [4.603, 10.494, 7.897], [6.3, 0.201, 10.174], [6.742, 6.724, 6.814], [9.913, 8.779, 6.745], [4.023, 2.496, 8.129], [3.353, 1.232, 10.111], [9.145, 3.993, 11.91], [8.379, 8.841, 13.095], [1.28, 2.873, 15.282], [6.857, 8.356, 7.057], [3.973, 6.457, 10.9], [2.83, 7.987, 14.986], [7.527, 2.554, 10.195], [3.23, 4.14, 9.925], [1.055, 6.288, 7.623], [4.627, 7.526, 11.939], [8.644, 5.574, 11.903], [1.317, 7.613, 8.513], [8.827, 9.528, 11.698], [0.813, 2.128, 5.782], [10.395, 9.254, 11.431], [2.126, 0.716, 7.675], [3.681, 8.675, 12.533], [1.928, 10.177, 13.905], [6.137, 9.443, 6.061], [9.614, 3.772, 9.282], [1.296, 7.389, 10.121], [2.45, 8.672, 13.599], [1.242, 2.612, 10.273], [0.679, 4.455, 17.185], [5.452, 5.758, 7.184], [7.051, 1.299, 11.094], [3.242, 7.932, 6.393], [4.287, 6.706, 6.577], [5.763, 8.285, 11.121], [4.372, 2.923, 6.586], [5.309, 5.519, 8.791], [2.827, 2.72, 10.628], [9.808, 6.659, 11.775], [4.556, 8.345, 20.316], [8.057, 4.502, 19.294], [2.772, 4.112, 22.422], [4.522, 5.526, 22.908], [4.445, 4.51, 19.169], [9.767, 1.916, 20.438], [4.521, 10.774, 22.922], [6.276, 6.638, 22.628], [6.312, 7.315, 20.461], [9.77, 4.108, 22.426], [1.021, 5.524, 22.908], [2.784, 7.262, 20.245], [0.741, 7.325, 16.761], [2.771, 1.386, 22.626], [9.803, 7.344, 20.364], [4.52, 9.4, 24.393], [0.978, 9.884, 18.905], [8.018, 4.151, 24.381], [4.453, 9.894, 18.951], [1.032, 2.981, 20.686], [9.772, 2.858, 24.01], [2.771, 9.36, 22.438], [4.518, 4.154, 24.379], [1.023, 10.772, 22.922], [2.414, 5.166, 15.576], [8.045, 5.856, 20.81], [1.007, 11.014, 20.741], [1.033, 4.44, 19.258], [6.253, 5.898, 18.978], [8.024, 5.524, 22.912], [1.021, 6.958, 24.439], [6.563, 8.4, 18.598], [4.522, 1.715, 24.438], [6.269, 4.114, 22.424], [6.269, 9.362, 22.438], [1.084, 8.336, 20.402], [4.582, 3.009, 20.542], [1.022, 1.714, 24.44], [1.024, 4.153, 24.379], [8.033, 8.363, 20.601], [2.772, 8.105, 24.017], [4.496, 11.021, 20.812], [8.027, 6.958, 24.442], [9.771, 1.381, 22.63], [6.274, 1.386, 22.628], [1.027, 5.844, 20.751], [8.354, 0.594, 11.764], [4.719, 7.436, 16.817], [2.826, 11.084, 18.919], [9.773, 6.636, 22.624], [9.77, 9.358, 22.437], [4.522, 6.959, 24.437], [6.261, 1.881, 20.443], [8.02, 10.772, 22.924], [6.272, 2.862, 24.009], [9.697, 5.976, 18.806], [2.781, 1.906, 20.431], [8.055, 11.02, 20.819], [6.359, 5.599, 15.37], [2.772, 2.863, 24.008], [2.763, 8.529, 18.481], [2.77, 6.638, 22.623], [7.948, 2.988, 20.659], [2.754, 5.903, 18.716], [8.07, 9.87, 19.091], [8.022, 1.713, 24.443], [9.773, 8.104, 24.017], [1.022, 9.4, 24.393], [6.274, 8.107, 24.019], [4.45, 5.848, 20.772], [8.017, 9.398, 24.395], [4.694, 4.581, 17.137], [0.987, 0.762, 15.271], [6.465, 6.889, 17.152], [9.651, 10.713, 14.917], [6.202, 10.754, 16.245], [7.551, 10.299, 16.918], [1.14, 4.342, 15.691], [7.625, 5.798, 13.125], [8.262, 7.592, 16.139], [6.012, 1.889, 12.193], [6.356, 3.314, 18.669], [9.73, 8.666, 18.761], [6.253, 11.002, 19.031], [4.932, 10.289, 16.922], [6.285, 3.753, 16.559], [10.419, 5.053, 15.04], [7.9, 4.901, 17.196], [9.733, 6.176, 16.694], [1.172, 10.415, 16.933], [6.206, 1.785, 16.068], [9.725, 0.674, 18.858], [2.743, 3.374, 18.939], [9.748, 3.43, 19.042], [5.185, 6.662, 13.196], [2.748, 7.016, 16.678], [8.297, 9.335, 14.994]]}, "run_times": ["melt and quench of 2 cells with the learned potential PET-MAD, 64 runs (169 atoms): 2,249 to 5,240 s each on 4 vCPUs (AMD EPYC, Intel Xeon).", "r²SCAN relaxation, 126 runs (169 atoms): 118 to 813 s each on 16 vCPUs (AMD EPYC, Intel Xeon).", "HSE06 single point, 3 runs (169 atoms): 500 to 731 s each on 16 vCPUs (AMD EPYC)."]}